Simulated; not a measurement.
{"property": "how strain changes a point defect's energies", "host": "rock-salt TaC", "formula": "TaC", "defect": "W on a site of Ta", "symbol": "W_Ta", "method": "Plane-wave PAW DFT, in a supercell of 128 sites with 6×6×6 k-points, Methfessel–Paxton smearing of 0.2 eV and the defect's own symmetry, at 0 K and without vibrations, dispersion or spin–orbit coupling. It started on that site and was rattled and relaxed, and no other site was searched. PBEsol relaxed the atoms to 0.005 eV/Å without strain, and to 0.01 at each strain of the series. r²SCAN and RPBE each moved the atoms again, without strain. Each method has its own lattice and elastic constants, and its cutoff's middle is 390 eV in PBEsol, 450 eV in r²SCAN and 390 eV in RPBE. Each relaxed cell was searched for lower electronic states of that symmetry. A strained one starts from the unstrained structure and magnetic order, so another form may come lower under strain. Dipoles come from the stress less the perfect supercell's, averaged over the defect's own symmetry.", "known_error": "On about 4×4×4 k-points the main method (PBEsol, or RPBE in Fe, Co and Ni) missed 63 measured volumes of solutes and vacancies in elemental metals by just over 25% of their mean size on average, with every clear sign right, which narrowly fails a mark that was set beforehand. It was worst in iron and for both vacancies that were checked, whose contractions came out about twice the measured ones. No compound was checked. The series' departures from straight lines depend on the k-mesh, and are unsure.", "definitions": "Strain and stress are positive in tension. The conventional cell's a lies along x and its b in the plane of x and y, and tensors are listed as xx, yy, zz, yz, xz and xy. The elastic dipole is minus the formation energy's slope in the strain, with the atoms' chemical potentials fixed. The relaxation volume is that energy's slope in the pressure, where 1 Å³ is 6.24 meV/GPa. It's the crystal's change of volume at a fixed number of sites. An atom's listed neighbours are only its nearest, and may leave out bonds that are over about a tenth longer. Under biaxial strain the crystal is a film on the named plane with a free face, and under uniaxial stress a bar along the named direction with free sides, both by linear elasticity.", "notes": [], "host_crystal": {"space_group": "Fm-3m", "a_b_c_Å": {"PBEsol": [4.439, 4.439, 4.439], "r²SCAN": [4.462, 4.462, 4.462], "RPBE": [4.495, 4.495, 4.495]}, "volume_per_atom_Å3": {"PBEsol": 10.93, "r²SCAN": 11.1, "RPBE": 11.36}, "bulk_modulus_GPa": {"PBEsol": 341, "r²SCAN": 336, "RPBE": 310}, "elastic_constants_in_PBEsol_GPa": {"C11": 774, "C12": 125, "C44": 185}}, "structure_in_PBEsol": {"point_group_within_0.04_Å": "m-3m", "in_words": "One W has 6 C at 2.21 Å, and lies on a site of Ta, which in the perfect crystal has 6 neighbours at a mean 2.22 Å.", "nearest_atoms_Å": ["W 0.00 0.00 0.00", "C 2.21 0.00 0.00", "C 0.00 0.00 -2.21", "C 0.00 0.00 2.21", "C 0.00 -2.21 0.00", "C 0.00 2.21 0.00", "C -2.21 0.00 0.00"]}, "Bader_charges_and_volumes_in_PBEsol": "W +1.53 e and 11.8 Å³; the perfect host's C -1.86 e and 10.9 Å³; the perfect host's Ta +1.86 e and 10.9 Å³", "elastic_dipole_eV": {"PBEsol": [-3.2, -3.2, -3.2, 0.0, 0.0, 0.0], "r²SCAN": [-3.2, -3.2, -3.2, 0.0, 0.0, 0.0], "RPBE": [-3.1, -3.1, -3.1, 0.0, 0.0, 0.0]}, "relaxation_volume_Å3": {"PBEsol": -1.5, "r²SCAN": -1.5, "RPBE": -1.6}, "slopes_of_the_formation_energy": {"meV_per_%_of_biaxial_strain": {"(0 0 1)": {"PBEsol": 54, "r²SCAN": 53, "RPBE": 51}}, "meV_per_%_of_strain_under_uniaxial_stress": {"[1 0 0]": {"PBEsol": 23, "r²SCAN": 23, "RPBE": 22}}}, "agreement_of_the_methods": "Each of the defect's volumes and slopes has 3 methods. Of the 3 that aren't close to zero, they agree on every sign, and their range is a median 6% of the largest size.", "series_in_PBEsol": {"hydrostatic_pressure": {"volume_change_%": [-1.5, 0.0, 1.5], "pressure_GPa": [5.29, 0.0, -4.95], "defect": {"change_in_formation_energy_meV": [-49, 0, 48], "mean_distance_from_W_to_its_6_nearest_C_Å": [2.199, 2.21, 2.221]}}, "biaxial_strain_on_(0 0 1)": {"strain_%": [-2.0, -1.0, 0.0, 1.0, 2.0], "stress_GPa": [-19.39, -9.12, 0.0, 8.07, 15.18], "volume_change_per_unit_strain": 1.68, "defect": {"change_in_formation_energy_meV": [-114, -54, 0, 54, 103], "mean_distance_from_W_to_its_6_nearest_C_Å": [2.186, 2.198, 2.21, 2.223, 2.236]}}, "uniaxial_stress_along_[1 0 0]": {"strain_%": [-1.0, 0.0, 1.0], "stress_GPa": [-7.78, 0.0, 7.0], "volume_change_per_unit_strain": 0.72, "defect": {"change_in_formation_energy_meV": [-22, 0, 24], "mean_distance_from_W_to_its_6_nearest_C_Å": [2.205, 2.21, 2.216]}}}, "run_times": ["PBEsol relaxation, in the DFT code (128 atoms): 63 s on 32 vCPUs (AMD EPYC).", "PBEsol relaxation and search for lower states of the perfect supercell, in the DFT code (128 atoms): 142 s on 32 vCPUs (Intel Xeon).", "PBEsol relaxation and search for lower states, in the DFT code, in which at least one calculation stopped for want of memory (128 atoms): 2,412 s on 32 vCPUs (Intel Xeon).", "PBEsol relaxation and search for lower states, in the DFT code (128 atoms): 1,655 s on 32 vCPUs (AMD EPYC).", "PBEsol relaxations and searches for lower states under strain of the perfect supercell, in the DFT code, 3 runs (128 atoms): 517 to 1,836 s each on 32 vCPUs (AMD EPYC, Intel Xeon).", "PBEsol relaxations and searches for lower states under strain, in the DFT code, in which at least one calculation stopped for want of memory, 3 runs (128 atoms): 653 to 722 s each on 32 vCPUs (AMD EPYC 9755).", "PBEsol relaxations and searches for lower states under strain, in the DFT code, 3 runs (128 atoms): 2,821 to 6,416 s each on 32 vCPUs (AMD EPYC).", "r²SCAN relaxation and search for lower states of the perfect supercell, in the DFT code (128 atoms): 193 s on 32 vCPUs (AMD EPYC).", "r²SCAN relaxation and search for lower states, in the DFT code (128 atoms): 1,011 s on 32 vCPUs (AMD EPYC 9755).", "RPBE relaxation and search for lower states of the perfect supercell, in the DFT code (128 atoms): 167 s on 32 vCPUs (Intel Xeon).", "RPBE relaxation and search for lower states, in the DFT code (128 atoms): 443 s on 32 vCPUs (AMD EPYC 9755)."]}